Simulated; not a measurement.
{"formula": "CdThTeO6", "space_group": "P-31c", "property": "electric field gradients and quadrupole couplings", "method": {"name": "r²SCAN", "program": "dft", "known_error": "In our tests on 74 crystals, 83 quadrupole couplings of various elements lay typically 10% from the measured ones, and within 25% four times in five, though small ones can be far off."}, "notes": ["The gradients are for atoms at rest. Vzz is the tensor's principal value of largest size. A coupling is the size of eQVzz/h, for the isotope's tabulated quadrupole moment Q (Stone, IAEA, INDC(NDS)-0833, 2021).", "Spin–orbit coupling is left out, which can move the gradients at and beside Th and Te. In our tests it moved some heavy elements' by next to nothing, and Bi's in Bi₂Se₃ by over half.", "We haven't compared a gradient at Th with measurement, so the known error doesn't cover it.", "The remaining notes are on the crystal's structure and ground state.", "The gap in r²SCAN is typically 20 to 30% too narrow, by our tests."], "values": {"sites": {"Cd": {"Vzz_1e21_V_per_m2": 6.3, "asymmetry": 0.0}, "Th": {"Vzz_1e21_V_per_m2": -3.26, "asymmetry": 0.0, "isotope": "229Th", "quadrupole_coupling_size_MHz": 245, "highest_NQR_line_MHz": 73.4}, "Te": {"Vzz_1e21_V_per_m2": 0.76, "asymmetry": 0.0}, "O": {"Vzz_1e21_V_per_m2": 10.3, "asymmetry": 0.54, "Vzz_axis": "towards a neighbouring Te", "isotope": "17O", "quadrupole_coupling_size_MHz": 6.41, "highest_NQR_line_MHz": 1.83}}}, "structure": {"cell": {"a": 5.487, "c": 9.741}, "sites": [["Cd", "2c", "1/3", "2/3", 0.25], ["Th", "2b", 0, 0, 0], ["Te", "2d", "2/3", "1/3", 0.25], ["O", "12i", 0.0496, 0.3735, 0.6363]], "relaxed_in": "r²SCAN", "starting_structure": "a calculated one from the Alexandria database"}, "ground_state": {"method": "r²SCAN", "program": "dft", "energy_above_hull_meV_per_atom": 27, "magnetic_order": "none"}, "notes_on_the_results": {"notes": ["By Löwdin's projections, O's p orbital along the axis of Vzz holds 1.50 electrons, and the two across it 1.79 each on average. These counts move charge from anions to cations, so they compare only between sites with like neighbours, and to about 0.03 electron. In our tests such counts followed large changes of a gradient, but not always those of about 10%."]}, "run_times": {"this_property": ["r²SCAN single point with electric field gradients (18 atoms, 196 k-points): 21 s on 4 vCPUs (Intel Xeon).", "r²SCAN single point (18 atoms, 196 k-points): 23 s on 4 vCPUs (Intel Xeon).", "Together these used 2.9 vCPU-minutes."]}}